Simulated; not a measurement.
{"material": "I4/mmm MoSi₂(110) on Fm-3m HfB₁₂(111)", "family": "joints between two conductors", "design": {"substrate": "HfB12", "film": "MoSi2", "fit": 1}, "method": "One abrupt interface between two stoichiometric slabs in vacuum, at 0 K, with the film strained to the substrate. Indices are on the axes of each space group's standard setting. Each crystal was relaxed beforehand in r²SCAN+rVV10 in VASP. The learned potential PET-MAD ranked its faces and endings, and with D3 chose the arrangement, and but for magnetic metals and some other magnets set the film's thinning and inner displacements and each slab's far face, which DFT holds as they are. r²SCAN+rVV10 in our DFT code (PAW, 480 eV, dipole correction) relaxed up to 6 Å on each side of the interface, and the same atoms of each slab alone, for up to three pairs of endings. The values are those of the pair with the highest work of separation less the cost of its two cuts, which is the potential's less what the bare slabs gain in DFT.", "check_against_measurements": {"summary": "The works were compared with published values for 30 pairs. The 6 pairs of solid elements, whose values rest on estimated surface energies, were 0.27 J/m² off (root mean square), but the 24 of a metal on a carbide, nitride or boride, mostly measured as liquid drops and then raised by 28% (the median by which the solid metals' calculated surface energies exceed their liquids' measured surface tensions), were 1.3 J/m² too high on average, and their differences hardly beat predicting none (1.15 against 1.26 J/m²). The work functions of 41 faces, nearly all of elements, were 0.31 eV off, and 0.11 eV too low on average. Works between other compounds, and the distance, are unchecked. About a fifth of the library was added after this comparison: most of its magnets, ordered alloys and semimetals, every crystal of over 24 atoms, and those with Pr, Nd or a noble gas.", "properties": {"work of separation": {"bar": "missed, with an error in a change of 1.18 J/m², against a bar of 0.45 and 1.44 for predicting no change", "least_change_taken_as_resolved": "1.45 J/m²"}, "contact potential": {"bar": "missed, with an error in a change of 0.41 eV, against a bar of 0.30 and 0.82 for predicting no change", "least_change_taken_as_resolved": "0.45 eV"}}}, "warnings": ["Nothing tests how far the two crystals would react in time, or whether this interface could be grown. Other faces, endings or oxygen contents can give very different values."], "substrate": {"formula": "HfB12", "space_group": "Fm-3m", "lattice_lengths_A": [7.364, 7.364, 7.364], "face": "(111)", "cells_in_the_ending": 1, "outer_planes_before_relaxing": "B₃, Hf at 0.7 Å, B₃ at 1.4 Å, B₆ at 2.8 Å", "on_the_relaxed_bare_face": "each element's outermost atom lies at a depth of 0.0 Å for B and 0.8 Å for Hf", "bare_work_function_eV": 5.34}, "film": {"formula": "MoSi2", "space_group": "I4/mmm", "lattice_lengths_A": [3.198, 3.198, 7.817], "face": "(110)", "cells_in_the_ending": 1, "outer_planes_before_relaxing": "MoSi₂, MoSi₂ at 2.3 Å", "on_the_relaxed_bare_face": "each element's outermost atom lies at a depth of 0.0 Å for Si and 0.1 Å for Mo", "note": "The lattice lengths are the unstrained crystal's, and the bare levels the strained film's.", "bare_work_function_eV": 4.17}, "fit": "4 cells of MoSi₂(110) on 3 of HfB₁₂(111), with [1-1-1] along [1-21], in 70.4 Å² and 189 atoms; the film is strained by −0.1% and −0.3% in the plane and +0.1% along its normal", "values": {"work_of_separation_J_per_m2": 3.97, "shortest_distance_across_A": 2.16, "contact_potential_eV": -1.17}, "standard_errors": {"work_of_separation_J_per_m2": 0.03, "contact_potential_eV": 0.08, "shortest_distance_across_A": 0.03}, "definitions": {"work_of_separation_J_per_m2": "The energy to part the interface into two relaxed slabs, with the film still strained.", "shortest_distance_across_A": "The shortest distance between an atom of the substrate and one of the film.", "contact_potential_eV": "The film's work function less the substrate's, on the bare faces that join.", "standard_errors": "Rough allowances for tied endings, a field in a slab, charge in r²SCAN's bands or a semimetal's gap on the k-mesh. They aren't statistical, and leave out the method's own error."}, "search": ["the learned potential PET-MAD, with D3's dispersion, relaxed 32 placings of 2 pairs of endings, and has a work of separation of 4.40 J/m² for this one", "HfB₁₂ ends, before relaxing and in one cell of its face, in B₃, Hf at 0.7 Å, B₃ at 1.4 Å, B₆ at 2.8 Å", "MoSi₂ ends, before relaxing and in one cell of its face, in MoSi₂, MoSi₂ at 2.3 Å"], "other_endings": ["in the same DFT with HfB₁₂ ending in B₆, B₃ at 1.4 Å, Hf at 2.1 Å, B₃ at 2.8 Å, which ranks 0.02 J/m² behind: contact potential −1.33 eV and work of separation 3.91 J/m², with a bare work function of 5.50 eV for HfB₁₂ and Si–B nearest across (its joined cell's furthest atom, of B, moved 0.42 Å)", "another pair of endings ties with the first, in this ranking or in the potential's alone, so its values could have come first"], "bonding": "shortest distance across 2.16 Å (Si–B, the film's atom first); contacts within 1.17 times their covalent radii and 0.7 Å of both atoms' shortest: Si–B 17.0 per nm² at 2.16–2.25 Å, Mo–B 12.8 per nm² at 2.33–2.65 Å", "structure": {"cell_A": [[0.0, 9.019, 0.0], [-7.81, -4.509, 0.0], [0.0, 0.0, 38.4]], "symbols": "B B B B B B B B B Hf B B B B B B B B B B B B Hf B B B B B B B B B B B B Hf B B B B B B B B B B B B Hf B B B B B B B B B B B B Hf B B B B B B B B B B B B Hf B B B B B B B B B B B B Hf B B B B B B B B B B B B Hf B B B B B B B B B B B B Hf B B B Mo Si Si Mo Si Si Mo Si Si Mo Si Si Mo Si Si Mo Si Si Mo Si Si Mo Si Si Mo Si Si Mo Si Si Mo Si Si Mo Si Si Mo Si Si Mo Si Si Mo Si Si Mo Si Si Mo Si Si Mo Si Si Mo Si Si Mo Si Si Mo Si Si Mo Si Si Mo Si Si Mo Si Si", "substrate_atoms": 117, "positions_from_the_learned_potential_A": [[-2.02, 2.79, 7.21], [-3.76, 2.67, 7.28], [-1.19, 1.31, 7.19], [-2.16, -0.12, 7.25], [-4.69, 1.28, 6.9], [-3.83, -0.22, 6.89], [-6.08, 3.58, 8.52], [-5.17, 1.96, 8.52], [-4.35, 3.49, 8.66], [-2.61, 1.49, 9.42], [-6.92, 4.01, 9.94], [-5.21, 1.02, 9.94], [-3.48, 4.0, 9.98], [-1.77, 0.0, 11.4], [-3.44, 0.0, 11.4], [-3.49, 2.98, 11.4], [-4.32, 1.53, 11.4], [-6.93, 2.98, 11.4], [-6.09, 1.53, 11.4], [-0.88, 0.51, 12.84], [-2.6, 3.49, 12.84], [-4.32, 0.51, 12.84], [-5.21, 3.01, 13.53], [-1.72, 1.0, 14.2], [-2.6, 2.52, 14.19], [-3.48, 0.99, 14.19], [-4.37, 1.5, 15.62], [-6.04, 1.5, 15.64], [-6.09, 4.48, 15.67], [-6.93, 3.02, 15.67], [-4.33, 4.48, 15.64], [-3.49, 3.03, 15.63], [-3.48, 2.0, 17.06], [-2.61, 0.49, 17.06], [-1.74, 2.0, 17.08], [-5.21, -0.0, 17.54], [-4.23, 2.42, 18.48], [-5.13, 3.97, 18.48], [-6.01, 2.51, 18.46], [-4.62, -1.72, 7.21], [-6.37, -1.84, 7.28], [-3.79, 5.82, 7.19], [-4.76, 4.39, 7.25], [-7.29, -3.23, 6.9], [-6.44, 4.29, 6.89], [-0.87, 3.58, 8.52], [-7.78, -2.54, 8.52], [-6.96, -1.02, 8.66], [-5.22, 6.0, 9.42], [-1.71, 4.01, 9.94], [-7.81, -3.48, 9.94], [-6.08, -0.51, 9.98], [-4.37, 4.51, 11.4], [-6.04, 4.51, 11.4], [-6.09, -1.53, 11.4], [-6.93, -2.98, 11.4], [-1.72, 2.98, 11.4], [-0.88, 1.53, 11.4], [-3.49, 5.02, 12.84], [-5.21, -1.02, 12.84], [-6.93, -4.0, 12.84], [-0.0, 3.01, 13.53], [-4.32, 5.52, 14.2], [-5.23, -1.99, 14.2], [-6.08, 5.49, 14.21], [-6.97, -3.01, 15.65], [-0.84, 1.5, 15.64], [-0.88, 4.48, 15.65], [-1.72, 3.03, 15.64], [-6.93, -0.03, 15.68], [-6.09, -1.48, 15.68], [-6.12, -2.54, 17.14], [-5.15, 4.98, 17.13], [-4.34, -2.46, 17.13], [-7.79, 4.48, 17.53], [-7.02, -2.03, 18.48], [-0.06, 3.95, 18.48], [-0.99, 2.43, 18.5], [-7.22, 2.79, 7.21], [-1.16, 7.18, 7.28], [-6.39, 1.31, 7.19], [-7.37, -0.12, 7.25], [-2.08, 5.79, 6.9], [-1.23, 4.29, 6.89], [-3.47, -0.93, 8.52], [-2.57, 6.47, 8.52], [-1.75, 8.0, 8.66], [-0.01, 6.0, 9.42], [-4.31, -0.49, 9.94], [-2.6, 5.53, 9.94], [-0.88, 8.51, 9.98], [-6.98, 0.0, 11.4], [-0.84, 4.51, 11.4], [-0.88, 7.49, 11.4], [-1.72, 6.04, 11.4], [-4.32, -1.53, 11.4], [-3.49, 6.04, 11.4], [-6.09, 0.51, 12.84], [-7.81, 3.49, 12.84], [-1.72, 5.02, 12.84], [-2.6, -1.5, 13.53], [-6.93, 0.98, 14.21], [-7.8, 2.52, 14.2], [-0.89, 5.51, 14.21], [-1.76, 6.01, 15.67], [-3.44, 6.01, 15.67], [-3.48, -0.03, 15.62], [-4.32, -1.48, 15.64], [-1.72, -0.03, 15.63], [-0.89, 7.54, 15.64], [-0.86, 6.57, 17.13], [-0.05, 4.99, 17.14], [-6.9, 1.97, 17.13], [-2.62, 4.54, 17.54], [-1.72, 7.09, 18.48], [-2.62, -0.37, 18.48], [-3.43, -1.96, 18.46], [-0.66, 2.62, 31.43], [-1.97, 4.89, 31.51], [-7.16, 4.85, 31.51], [-2.62, 1.49, 29.24], [-0.02, 1.5, 29.28], [-1.31, 3.73, 29.28], [-0.66, 2.61, 27.01], [-1.97, 4.88, 27.01], [-7.17, 4.86, 27.01], [-2.62, 1.49, 24.76], [-0.03, 1.51, 24.77], [-1.31, 3.72, 24.77], [-0.67, 2.61, 22.48], [-1.97, 4.87, 22.55], [-7.17, 4.87, 22.55], [-2.59, 1.51, 20.27], [-7.78, -3.06, 20.2], [-1.33, 3.8, 20.2], [-0.66, 7.13, 31.43], [-1.97, 0.38, 31.51], [-7.16, 0.34, 31.51], [-2.62, 6.0, 29.24], [-0.02, 6.01, 29.28], [-1.31, 8.24, 29.28], [-0.66, 7.12, 27.01], [-1.97, 0.37, 27.01], [-7.17, 0.35, 27.01], [-2.61, 6.0, 24.77], [-0.03, 6.02, 24.77], [-1.31, 8.25, 24.77], [-0.67, 7.13, 22.53], [-1.98, 0.38, 22.48], [-7.16, 0.35, 22.55], [-2.59, 6.01, 20.37], [-0.0, 6.01, 20.35], [-1.23, 8.25, 20.2], [-4.56, 0.36, 31.43], [-5.88, 2.64, 31.51], [-3.25, 7.11, 31.51], [-6.52, -0.77, 29.24], [-3.92, -0.76, 29.28], [-5.21, 1.48, 29.28], [-4.57, 0.36, 27.01], [-5.88, 2.63, 27.01], [-3.26, 7.11, 27.01], [-6.52, -0.77, 24.77], [-3.93, -0.75, 24.76], [-5.21, 1.47, 24.76], [-4.56, 0.37, 22.52], [-5.87, 2.62, 22.52], [-3.26, 7.13, 22.52], [-6.48, -0.74, 20.35], [-3.96, -0.76, 20.16], [-5.24, 1.45, 20.17], [-4.56, 4.87, 31.43], [-5.88, -1.87, 31.51], [-3.25, 2.6, 31.51], [-6.52, 3.74, 29.24], [-3.92, 3.75, 29.28], [-5.21, 5.99, 29.28], [-4.57, 4.87, 27.01], [-5.88, -1.88, 27.01], [-3.26, 2.6, 27.01], [-6.52, 3.75, 24.77], [-3.92, 3.75, 24.77], [-5.21, 5.98, 24.77], [-4.57, 4.86, 22.53], [-5.88, -1.88, 22.55], [-3.26, 2.6, 22.48], [-6.5, 3.76, 20.37], [-3.88, 3.82, 20.2], [-5.2, 6.0, 20.35]], "relaxed_positions_A": [[-2.02, 2.79, 7.21], [-3.76, 2.67, 7.28], [-1.19, 1.31, 7.19], [-2.16, -0.12, 7.25], [-4.69, 1.28, 6.9], [-3.83, -0.22, 6.89], [-6.08, 3.58, 8.52], [-5.17, 1.96, 8.52], [-4.35, 3.49, 8.66], [-2.61, 1.49, 9.42], [-6.92, 4.01, 9.94], [-5.21, 1.02, 9.94], [-3.48, 4.0, 9.98], [-1.77, 0.0, 11.4], [-3.44, 0.0, 11.4], [-3.49, 2.98, 11.4], [-4.32, 1.53, 11.4], [-6.93, 2.98, 11.4], [-6.09, 1.53, 11.4], [-0.88, 0.51, 12.84], [-2.6, 3.49, 12.84], [-4.32, 0.51, 12.84], [-5.21, 3.01, 13.53], [-1.72, 0.99, 14.21], [-2.6, 2.52, 14.2], [-3.49, 0.99, 14.19], [-4.37, 1.5, 15.63], [-6.04, 1.48, 15.66], [-6.07, 4.47, 15.65], [-6.91, 3.01, 15.64], [-4.31, 4.48, 15.65], [-3.48, 3.03, 15.63], [-3.48, 2.0, 17.07], [-2.61, 0.49, 17.07], [-1.74, 2.0, 17.08], [-5.28, -0.04, 17.59], [-4.27, 2.44, 18.47], [-5.15, 3.99, 18.5], [-6.04, 2.54, 18.47], [-4.62, -1.72, 7.21], [-6.37, -1.84, 7.28], [-3.79, 5.82, 7.19], [-4.76, 4.39, 7.25], [-7.29, -3.23, 6.9], [-6.44, 4.29, 6.89], [-0.87, 3.58, 8.52], [-7.78, -2.54, 8.52], [-6.96, -1.02, 8.66], [-5.22, 6.0, 9.42], [-1.71, 4.01, 9.94], [-7.81, -3.48, 9.94], [-6.08, -0.51, 9.98], [-4.37, 4.51, 11.4], [-6.04, 4.51, 11.4], [-6.09, -1.53, 11.4], [-6.93, -2.98, 11.4], [-1.72, 2.98, 11.4], [-0.88, 1.53, 11.4], [-3.49, 5.02, 12.84], [-5.21, -1.02, 12.84], [-6.93, -4.0, 12.84], [0.0, 3.01, 13.53], [-4.32, 5.51, 14.21], [-5.22, -1.98, 14.2], [-6.09, 5.5, 14.2], [-6.97, -3.02, 15.66], [-0.83, 1.5, 15.65], [-0.88, 4.48, 15.65], [-1.71, 3.03, 15.64], [-6.94, -0.04, 15.67], [-6.1, -1.49, 15.66], [-6.1, -2.53, 17.14], [-5.17, 4.98, 17.13], [-4.33, -2.47, 17.13], [-7.73, 4.45, 17.57], [-6.99, -2.01, 18.49], [-0.04, 3.97, 18.49], [-0.95, 2.45, 18.49], [-7.22, 2.79, 7.21], [-1.16, 7.18, 7.28], [-6.39, 1.31, 7.19], [-7.37, -0.12, 7.25], [-2.08, 5.79, 6.9], [-1.23, 4.29, 6.89], [-3.47, -0.93, 8.52], [-2.57, 6.47, 8.52], [-1.75, 8.0, 8.66], [-0.01, 6.0, 9.42], [-4.31, -0.49, 9.94], [-2.6, 5.53, 9.94], [-0.88, 8.51, 9.98], [-6.98, 0.0, 11.4], [-0.84, 4.51, 11.4], [-0.88, 7.49, 11.4], [-1.72, 6.04, 11.4], [-4.32, -1.53, 11.4], [-3.49, 6.04, 11.4], [-6.09, 0.51, 12.84], [-7.81, 3.49, 12.84], [-1.72, 5.02, 12.84], [-2.6, -1.5, 13.53], [-6.93, 0.99, 14.21], [-7.8, 2.52, 14.2], [-0.89, 5.51, 14.2], [-1.76, 6.02, 15.66], [-3.44, 6.02, 15.66], [-3.48, -0.03, 15.63], [-4.33, -1.48, 15.64], [-1.72, -0.03, 15.65], [-0.87, 7.54, 15.65], [-0.86, 6.56, 17.13], [-0.03, 4.99, 17.14], [-6.9, 1.99, 17.12], [-2.62, 4.6, 17.57], [-1.72, 7.07, 18.5], [-2.62, -0.42, 18.47], [-3.43, -1.99, 18.47], [-0.66, 2.62, 31.5], [-1.98, 4.9, 31.58], [-7.16, 4.86, 31.58], [-2.62, 1.49, 29.31], [-0.02, 1.5, 29.35], [-1.31, 3.74, 29.35], [-0.67, 2.62, 27.08], [-1.97, 4.89, 27.08], [-7.17, 4.86, 27.08], [-2.62, 1.5, 24.82], [-0.03, 1.51, 24.82], [-1.31, 3.73, 24.82], [-0.67, 2.62, 22.54], [-1.98, 4.87, 22.59], [-7.18, 4.87, 22.59], [-2.59, 1.51, 20.3], [-7.8, -3.05, 20.23], [-1.34, 3.78, 20.23], [-0.66, 7.13, 31.5], [-1.98, 0.39, 31.58], [-7.16, 0.35, 31.58], [-2.62, 6.0, 29.31], [-0.02, 6.01, 29.35], [-1.31, 8.25, 29.35], [-0.67, 7.13, 27.08], [-1.97, 0.38, 27.08], [-7.17, 0.35, 27.08], [-2.62, 6.0, 24.84], [-0.02, 6.02, 24.82], [-1.32, 8.26, 24.82], [-0.68, 7.13, 22.6], [-2.0, 0.39, 22.51], [-7.17, 0.36, 22.58], [-2.6, 6.01, 20.4], [-0.03, 6.01, 20.38], [-1.26, 8.26, 20.23], [-4.57, 0.37, 31.5], [-5.88, 2.64, 31.58], [-3.26, 7.11, 31.58], [-6.52, -0.76, 29.31], [-3.93, -0.75, 29.35], [-5.22, 1.49, 29.35], [-4.57, 0.37, 27.08], [-5.88, 2.63, 27.08], [-3.27, 7.12, 27.08], [-6.53, -0.76, 24.83], [-3.93, -0.75, 24.81], [-5.21, 1.48, 24.81], [-4.58, 0.36, 22.57], [-5.88, 2.63, 22.55], [-3.26, 7.13, 22.55], [-6.48, -0.73, 20.39], [-3.96, -0.78, 20.2], [-5.26, 1.46, 20.21], [-4.57, 4.88, 31.5], [-5.88, -1.87, 31.58], [-3.26, 2.6, 31.58], [-6.52, 3.75, 29.31], [-3.93, 3.76, 29.35], [-5.22, 5.99, 29.35], [-4.57, 4.87, 27.08], [-5.88, -1.88, 27.08], [-3.27, 2.61, 27.08], [-6.53, 3.75, 24.84], [-3.92, 3.75, 24.82], [-5.21, 5.99, 24.82], [-4.58, 4.87, 22.6], [-5.88, -1.88, 22.58], [-3.27, 2.59, 22.51], [-6.51, 3.76, 20.39], [-3.89, 3.8, 20.23], [-5.22, 5.99, 20.39]], "largest_force_eV_per_A": 0.035}, "run_times": ["structure search with the learned potential PET-MAD and D3 (189 atoms): 449 s on 16 vCPUs (AMD EPYC).", "r²SCAN+rVV10 relaxation of a slab in our DFT code, 5 runs (72 to 189 atoms): 82 to 548 s each on 16 vCPUs (AMD EPYC, Intel Xeon).", "r²SCAN+rVV10 single point of a slab in our DFT code, 5 runs (72 to 189 atoms): 78 to 371 s each on 16 vCPUs (AMD EPYC, Intel Xeon)."]}